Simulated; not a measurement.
{"reaction": "BMeCl2 → BMeCl + Cl", "what": "Loss of Cl from dichloro(methyl)borane as a radical, in the gas", "ligands": {"Me": "methyl"}, "about": "Each species is calculated as one uncharged molecule in vacuum, in its lowest form found, whatever its form in a real solid, liquid or vapour. Molecules are chosen to fill series, and some have never been made.", "series": ["Loss of Cl from MMeCl2 as a radical, in the gas", "Loss of X from BMeX2 as a radical, in the gas", "Loss of Cl from BCl2Z as a radical, in the gas", "Loss of Cl from BClₙMe₃₋ₙ as a radical, in the gas"], "method": {"program": "The DFT code, in Gaussian basis sets, with all electrons and scalar relativity (X2C).", "structures": "Shapes, conformers and spins were searched with the learned potential OrbMol-v2. The lowest few of each spin were then relaxed in PBE0-D3(BJ), which also gave the harmonic vibrations. That used x2c-TZVPPall on C and H, and the energies' basis on other atoms.", "energies": "Single points on those structures, each with a search for lower electronic states, in x2c-TZVPPall (quadruple zeta from K on) with added diffuse functions, and with no counterpoise correction. Open shells are unrestricted, and so is a singlet where that lowers it. Each species has the spin that is lowest in ωB97M-V, which is the main method. ωB97M(2) is a double hybrid.", "CCSD(T)": "On restricted Hartree–Fock orbitals, in x2c-TZVPPall, plus MP2's change on going to x2c-QZVPPall with added diffuse functions. Hf to Hg instead have cc-pwCVTZ-PP and cc-pwCVQZ-PP, with core potentials. The valence is correlated, with any shells just under it, and the rest is frozen. It isn't extrapolated to a complete basis.", "thermal_terms": "An ideal gas at 1 bar, of rigid rotors with PBE0-D3(BJ)'s unscaled harmonic vibrations. The entropy of modes under about 100 cm⁻¹ is damped by Grimme's formula. Only one conformer counts, so entropies and free energies of floppy molecules are rough. All the methods share these terms, and the spin–orbit shift.", "charges_and_bond_orders": "Intrinsic charges and spin populations come from the DFT code's own form of intrinsic atomic orbitals, and bond orders are Wiberg–Mayer indices in similar orbitals.", "spin_orbit_coupling": "Only degenerate radicals' first-order lowering is counted, from their PBE0 orbitals, or for a free atom from the DFT code's built-in PBE atom."}, "check_against_measurements": "This reaction counts as unchecked, as the check had too few cases like it. On 36 measured main-group bond enthalpies (nearly all to H, halogens or alkyls, and none of them to Ga or In), ωB97M-V is off by a mean of 10 kJ/mol (3.1%), and passes the marks that were set beforehand.", "check_of_the_search": "Of 139 random reactions that were searched again, with 2.5 times the effort and other random starts, 0 of 263 species and 2 of 32 saddles came out over 4 kJ/mol lower. The largest fall in a barrier was 41 kJ/mol (13%). The reaction enthalpies moved by a mean of 0.1 kJ/mol (0.04%). That leaves out 1 whose repeat hadn't ended.", "products_less_reactants": {"enthalpy_at_298_K_kJ_per_mol": {"ωB97M-V": 515.7, "PBE0-D3(BJ)": 500.9, "r²SCAN-D4": 494.7, "ωB97M(2)": 510.3, "CCSD(T)": 501.8}, "agreement": "The 5 values agree on its sign. They span 21 kJ/mol, or 4% of ωB97M-V's.", "its_parts_kJ_per_mol": {"ωB97M-V electronic energy": 525.4, "spin–orbit shift": -3.7, "PBE0-D3(BJ) zero-point energy": -9.8, "heating to 298 K": 3.8}, "PBE0-D3(BJ)_entropy_at_298_K_J_per_mol_K": 147, "ωB97M-V_Gibbs_energy_at_1_bar_kJ_per_mol": {"298 K": 472, "500 K": 442, "700 K": 411}, "D3(BJ)_dispersion's_part_of_PBE0's_value_kJ_per_mol": 5.1}, "the_broken_bond_in_PBE0-D3(BJ)": {"ligand": "Cl", "distances_Å": {"B–Cl": 1.751}, "bond_order": 1.21, "relaxed_force_constant_N_per_m": 335, "ligand's_intrinsic_charge_e": -0.08, "ligand's_Bader_charge_e": -0.71, "electronic_energy_to_part_the_unrelaxed_fragments_kJ_per_mol": 512, "their_relaxation_afterwards_kJ_per_mol": {"the rest": -2, "the ligand": 0}}, "ceilings_on_the_rate": {"method": "A rough ceiling, as no path was searched: the equilibrium constant, times the rate at which the two products would rejoin if every collision of hard spheres 5 Å across did so, and at most kT/h. A barrier to rejoining, a change of spin or the need to line up makes the real rate lower, perhaps by powers of ten. It's the forward rate alone, in the high-pressure limit, so a small molecule at a reactor's pressure can be far slower, and a surface far faster. The rates aren't checked against measurements, and an error of 10 kJ/mol changes one 8-fold at 300 °C. The methods share their entropies, whose error can be tenfold too, and isn't in the spread.", "200 °C": {"log10_of_the_rate_per_s": {"ωB97M-V": -39.3, "PBE0-D3(BJ)": -37.7, "r²SCAN-D4": -37.0, "ωB97M(2)": -38.7, "CCSD(T)": -37.8}, "spread_across_methods_in_powers_of_ten": 2.3, "in_ωB97M-V": {"set_by": "the products' parting", "ΔH_kJ_per_mol": 516, "log10_of_the_prefactor_of_exp(−ΔH/RT)_per_s": 17.7}}, "300 °C": {"log10_of_the_rate_per_s": {"ωB97M-V": -29.4, "PBE0-D3(BJ)": -28.0, "r²SCAN-D4": -27.5, "ωB97M(2)": -28.9, "CCSD(T)": -28.1}, "spread_across_methods_in_powers_of_ten": 1.9, "in_ωB97M-V": {"set_by": "the products' parting", "ΔH_kJ_per_mol": 517, "log10_of_the_prefactor_of_exp(−ΔH/RT)_per_s": 17.7}}, "400 °C": {"log10_of_the_rate_per_s": {"ωB97M-V": -22.4, "PBE0-D3(BJ)": -21.3, "r²SCAN-D4": -20.8, "ωB97M(2)": -22.0, "CCSD(T)": -21.3}, "spread_across_methods_in_powers_of_ten": 1.6, "in_ωB97M-V": {"set_by": "the products' parting", "ΔH_kJ_per_mol": 517, "log10_of_the_prefactor_of_exp(−ΔH/RT)_per_s": 17.7}}}, "species": [{"species": "BMeCl2", "name": "dichloro(methyl)borane", "formula": "CH3BCl2", "spin": "singlet", "starts_relaxed": {"by the learned potential": 24, "by DFT, until clearly higher": 3}, "in_PBE0-D3(BJ)": {"bonds_to_the_centre": [{"ligand": "Me", "count": 1, "distances_Å": {"B–C": 1.551}, "bond_order": 1.04, "relaxed_force_constant_N_per_m": 396, "ligand's_intrinsic_charge_e": -0.1}, {"ligand": "Cl", "count": 2, "distances_Å": {"B–Cl": 1.751}, "bond_order": 1.21, "relaxed_force_constant_N_per_m": 335, "ligand's_intrinsic_charge_e": -0.08}], "angles_degrees": {"C–B–Cl": [121], "Cl–B–Cl": [118]}, "centre's_charge_e": {"intrinsic": 0.25, "Bader": 2.04}, "dipole_moment_D": 1.44, "highest_filled_level_eV": -8.96, "orbital_gap_eV": 7.67, "zero_point_energy_kJ_per_mol": 112.8, "entropy_at_298_K_J_per_mol_K": 309, "strongest_harmonic_infrared_bands_[cm⁻¹,km/mol]": [[791, 90], [838, 14], [1038, 298], [1112, 108], [1335, 84]], "atoms_Å": "B 0.000 0.000 0.000; C -0.814 0.497 1.223; H -0.645 -0.111 2.112; H -1.878 0.406 0.973; H -0.631 1.548 1.446; Cl 0.448 1.092 -1.294; Cl 0.460 -1.682 -0.163"}}, {"species": "BMeCl", "name": "chloro(methyl)boron", "formula": "CH3BCl", "spin": "doublet", "⟨S²⟩_in_ωB97M-V": 0.752, "starts_relaxed": {"by the learned potential": 24, "by DFT, until clearly higher": 3}, "in_PBE0-D3(BJ)": {"bonds_to_the_centre": [{"ligand": "Me", "count": 1, "distances_Å": {"B–C": 1.543}, "bond_order": 1.09, "relaxed_force_constant_N_per_m": 386, "ligand's_intrinsic_charge_e": -0.11}, {"ligand": "Cl", "count": 1, "distances_Å": {"B–Cl": 1.727}, "bond_order": 1.37, "relaxed_force_constant_N_per_m": 355, "ligand's_intrinsic_charge_e": -0.03}], "angles_degrees": {"C–B–Cl": [126]}, "centre's_charge_e": {"intrinsic": 0.14, "Bader": 1.38}, "centre's_intrinsic_spin_population": 0.89, "dipole_moment_D": 1.39, "highest_filled_level_eV": -5.7, "orbital_gap_eV": 4.23, "zero_point_energy_kJ_per_mol": 103.0, "entropy_at_298_K_J_per_mol_K": 291, "strongest_harmonic_infrared_bands_[cm⁻¹,km/mol]": [[719, 26], [932, 22], [1105, 148], [1311, 68], [1445, 10]], "atoms_Å": "B 0.000 0.000 0.000; C -0.644 0.675 -1.229; H -1.649 1.059 -1.028; H -0.024 1.462 -1.658; H -0.741 -0.104 -1.997; Cl -0.842 -0.815 1.269"}}, {"species": "Cl", "name": "chlorine atom", "formula": "Cl", "smiles": "[Cl]", "spin": "doublet", "⟨S²⟩_in_ωB97M-V": 0.752}], "run_times": ["search over shapes, conformers and spins, with the learned potential OrbMol-v2, 2 runs (6 to 7 atoms): 19 to 25 s each on 4 vCPUs (AMD EPYC).", "PBE0-D3(BJ) relaxations and vibrations, in the DFT code, 3 runs (1 to 7 atoms): 5 to 136 s each on 4 vCPUs (AMD EPYC, Intel Xeon).", "single points in four functionals, with PBE0's charges and bond orders, in the DFT code, 3 runs (1 to 7 atoms): 7 to 46 s each on 4 vCPUs (AMD EPYC, Intel Xeon).", "CCSD(T) in a triple-zeta basis, and MP2 in a quadruple-zeta one, in the DFT code (7 atoms): 20 s on 8 vCPUs (AMD EPYC).", "CCSD(T) in a triple-zeta basis, and MP2 in a quadruple-zeta one, in the DFT code, 2 runs (1 to 6 atoms): 4 to 26 s each on 4 vCPUs (AMD EPYC).", "PBE0-D3(BJ) single points of the two unrelaxed fragments, in the DFT code (6 atoms): 7 s on 4 vCPUs (AMD EPYC)."]}